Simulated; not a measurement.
{"material": "HfO2 with La on 12.5% of the cation sites and compensating vacancies on 3.12% of the O sites, as a (111) film at +2% biaxial strain", "wanted": "its permittivity, stiffness and piezoelectric constants", "series": ["HfO2 with 2n La on cation sites and n anion vacancies, in a cell of 32 formula units, as a (111) film at +2% strain: the number n changes", "Fluorite oxides with 4 La on cation sites and 2 anion vacancies, in a cell of 32 formula units, as a (111) film at +2% strain: the host changes", "HfO2 with 4 X on cation sites and 2 anion vacancies, in a cell of 32 formula units, as a (111) film at +2% strain: the element X changes", "HfO2 with 4 La on cation sites and 2 anion vacancies, in a cell of 32 formula units, as a (111) film: the strain changes"], "method": "Plane-wave PAW DFT in our DFT code, at 0 K, in a neutral periodic cell of 32 formula units, Hf28La4O62, with a smooth cutoff centred at 570 eV (510 in HSE06). Structures were searched with the learned potential PET-MAD, and relaxed on the forces of r²SCAN+rVV10. The cations are in one fixed quasi-random arrangement. Vacancies and guest anions are on the lowest sites that a search of each stress-free phase found. The search for the tetragonal phase leans against forms in which Hf and Zr lose their eighth bond, so such a form can lie lower. The film is a bulk cell with no surfaces, whose plane is held at this strain from the same composition's stress-free polar phase (positive is tensile). It can stretch and shear out of that plane. The other phases are clamped to that plane, each in the lowest of the orientations that fit it best. One that wasn't found may last in an orientation that fits less well. Values in r²SCAN, PBEsol and LDA are each relaxed again in that functional, on its own lattice. Gaps are between the last filled and the first empty level on four k-points that include Γ, after a search for lower electronic states, and HSE06's are on the r²SCAN+rVV10 structures. Optical permittivities and Born charges are by perturbation theory, on k-points that our DFT code refines. The ions' harmonic response, the stiffness and the Berry phases are by finite differences on the k-point (¼, ¼, ¼).", "definitions": "Permittivities are relative and at fixed strain, stiffnesses are at fixed field, and piezoelectric constants are the proper ones. All are those of one domain, with no part from moving walls, hopping defects or a change of phase. Axes 1, 2 and 3 are x, y and z, which lie along or near each cell's a, b and c. In the polar phase a is the long axis, and c points along the polarisation as counted from the fluorite structure. The tetragonal phase has a cell like the fluorite's, and its fourfold axis is that of its largest shift, which is usually a. d33f is along the normal of the film, with the plane across it clamped. A mean is a third of the trace. Stiffnesses are the slopes of the stress in the strained state, and C13 is that of σ3. The effective polar frequency is that at which one vibration with all the Born charges' strength would give the ions' part of the permittivity. The shifts are means along axis 3, for a field or a strain along it, and linearity is tested only there. Coordinations are Hoppe's effective ones.", "known_errors": ["Mean errors of r²SCAN+rVV10 against measurements at room temperature, with marks that were set beforehand: monoclinic and polar fluorites' static permittivity, 17% on 4 values (mark 25%); bulk yttria-stabilised zirconia's static permittivity, 21% on 4 values (mark 20%) and 44% on 1 change with doping, which misses; doped tetragonal and cubic films' static permittivity, 41% on 6 values (mark 25%), which misses; yttria-stabilised zirconia's optical permittivity, 9% on 1 value (mark 10%).", "For HfO2 and its alloys alone, the sizes were off by these amounts: static permittivity −31 to +145% (8 values).", "For ZrO2 and its alloys alone, the sizes were off by these amounts: static permittivity −11 to +27% (6 values); optical permittivity +9% (1 value).", "Laboratories differ by up to about half on these permittivities. Stiffnesses, piezoelectric constants, strained films and uncompensated vacancies weren't checked against measurements.", "Against denser k-meshes, in one or two doped cells, the semilocal permittivities, stiffnesses and e33 moved by 0.2% at most, and the shears' e by under 2%, but the one k-point splits tetragonal HfO2's two equal principal values by up to 6%.", "In 16 polar cells VASP, along our DFT code's patterns of shifts, differed on average by 2.9% in the ions' part of ε33, 3.7% in e33 and 0.6% in C33.", "In 3 doped hafnias, the standard deviation between two or three quasi-random arrangements was 0 to 2% in the monoclinic phase's mean static permittivity, 1 to 5% in the polar one's, 18 to 39% in the tetragonal one's and 7 to 43% in e33.", "In 5 doped zirconias, the standard deviation between two or three quasi-random arrangements was 0 to 1% in the monoclinic phase's mean static permittivity, 1 to 10% in the polar one's, 2 to 7% in the tetragonal one's and 3 to 32% in e33."], "doubts": ["Some of these results are doubtful; see the notes after them."], "phases": {"polar orthorhombic (Pca2₁)": {"not_found": "It distorted past our own limits for counting it as that phase, or changed its variant. It ended 0.37 Å rms from the pure polar phase, with 7 atoms over 0.7 Å from its sites, and 25% of the way to the antipolar phase."}, "tetragonal (P4₂/nmc)": {"orientation": "It has its fourfold axis at about 55° to the film's normal.", "mean_static_permittivity": {"r²SCAN+rVV10": 25.8, "r²SCAN": 26.2, "PBEsol": 27.6, "LDA": 26.0}, "static_permittivity_normal_to_the_film": {"r²SCAN+rVV10": 24.3, "r²SCAN": 23.5, "PBEsol": 26.7, "LDA": 24.8}, "static_permittivity's_principal_values": {"r²SCAN+rVV10": [24.0, 24.7, 28.6], "r²SCAN": [23.3, 25.1, 30.2], "PBEsol": [25.8, 26.7, 30.2], "LDA": [24.5, 24.9, 28.5]}, "mean_optical_permittivity": {"r²SCAN+rVV10": 4.65, "r²SCAN": 4.62, "PBEsol": 5.04, "LDA": 5.07}, "gap_eV": {"r²SCAN+rVV10": 4.64, "r²SCAN": 4.66, "PBEsol": 4.12, "LDA": 4.08, "HSE06": 5.8}, "lattice_constants_A": {"r²SCAN+rVV10": [5.227, 5.166, 5.167], "r²SCAN": [5.246, 5.18, 5.18], "PBEsol": [5.217, 5.162, 5.163], "LDA": [5.165, 5.119, 5.119]}, "share_of_Hf_and_Zr_with_eight_bonds_of_those_that_vacancies_allow": {"r²SCAN+rVV10": 0.1, "r²SCAN": 0.05, "PBEsol": 0.1, "LDA": 0.24}, "what_explains_them_in_r²SCAN+rVV10": {"angles_deg": [91.2, 92.6, 92.0], "volume_per_cation_site_A3": 34.81, "density_g_per_cm3": 9.757, "by_element": {"La": {"coordination": 7.5, "bond_A": 2.454, "bader_charge_e": 2.15, "mean_born_charge_e": 4.22, "shift_against_O_pm_per_MV_per_cm": 0.94}, "Hf": {"coordination": 6.5, "bond_A": 2.134, "bader_charge_e": 2.72, "mean_born_charge_e": 5.16, "shift_against_O_pm_per_MV_per_cm": 0.85}, "O": {"coordination": 3.3, "bond_A": 2.151, "bader_charge_e": -1.37, "mean_born_charge_e": -2.6}}, "mean_stress_in_the_plane_GPa": 2.6, "anions'_mean_tetragonal_shift_along_a_b_c_A": [0.14, 0.02, 0.12], "vacancies'_and_guest_anions'_sites": [{"what": "anion vacancy", "bonded_sites": ["Hf", "Hf", "Hf", "Hf"], "nearest_dopant_A": 4.0, "nearest_vacancy_A": 6.2}, {"what": "anion vacancy", "bonded_sites": ["Hf", "Hf", "Hf", "Hf"], "nearest_dopant_A": 4.1, "nearest_vacancy_A": 6.2}], "effective_polar_frequency_per_cm": 261, "ions'_part_of_the_permittivity_33": {"linear": 20.8, "between fields of ±1 MV/cm": 20.8}}}, "monoclinic (P2₁/c)": {"orientation": "It has its long axis (when stress-free) at about 55° to the film's normal, its twofold axis at about 55° to the film's normal and the normal within its obtuse angle.", "mean_static_permittivity": {"r²SCAN+rVV10": 19.7, "r²SCAN": 20.2, "PBEsol": 20.6, "LDA": 19.7}, "static_permittivity_normal_to_the_film": {"r²SCAN+rVV10": 20.1, "r²SCAN": 20.5, "PBEsol": 20.9, "LDA": 19.9}, "static_permittivity's_principal_values": {"r²SCAN+rVV10": [17.6, 19.9, 21.7], "r²SCAN": [17.5, 20.4, 22.6], "PBEsol": [18.1, 20.9, 22.8], "LDA": [17.6, 20.0, 21.5]}, "mean_optical_permittivity": {"r²SCAN+rVV10": 4.63, "r²SCAN": 4.59, "PBEsol": 5.02, "LDA": 5.05}, "gap_eV": {"r²SCAN+rVV10": 4.26, "r²SCAN": 4.32, "PBEsol": 3.76, "LDA": 3.7, "HSE06": 5.37}, "lattice_constants_A": {"r²SCAN+rVV10": [5.179, 5.341, 5.042], "r²SCAN": [5.205, 5.35, 5.057], "PBEsol": [5.173, 5.341, 5.036], "LDA": [5.118, 5.302, 4.993]}, "what_explains_them_in_r²SCAN+rVV10": {"angles_deg": [90.6, 94.6, 90.5], "volume_per_cation_site_A3": 34.75, "density_g_per_cm3": 9.774, "by_element": {"La": {"coordination": 6.5, "bond_A": 2.393, "bader_charge_e": 2.14, "mean_born_charge_e": 4.29, "shift_against_O_pm_per_MV_per_cm": 0.8}, "Hf": {"coordination": 6.4, "bond_A": 2.119, "bader_charge_e": 2.71, "mean_born_charge_e": 5.1, "shift_against_O_pm_per_MV_per_cm": 0.62}, "O": {"coordination": 3.2, "bond_A": 2.13, "bader_charge_e": -1.36, "mean_born_charge_e": -2.58}}, "mean_stress_in_the_plane_GPa": -2.1, "vacancies'_and_guest_anions'_sites": [{"what": "anion vacancy", "bonded_sites": ["Hf", "Hf", "La"], "nearest_dopant_A": 2.1, "nearest_vacancy_A": 5.5}, {"what": "anion vacancy", "bonded_sites": ["Hf", "Hf", "Hf"], "nearest_dopant_A": 3.5, "nearest_vacancy_A": 5.5}], "effective_polar_frequency_per_cm": 311, "ions'_part_of_the_permittivity_33": {"linear": 15.9, "between fields of ±1 MV/cm": 15.9}}}}, "changes": {"from": "HfO2 with La on 12.5% of the cation sites and compensating vacancies on 3.12% of the O sites, as a (111) film at 0% biaxial strain", "the tetragonal phase's static permittivity normal to the film, with its fourfold axis at about 55° to the film's normal": {"methods_agree_on_the_sign": "yes", "note": "In at least one method the other case's tetragonal cell is far from its pure phase and is closer to cubic than to tetragonal."}}, "r²SCAN+rVV10_structure_of_the_tetragonal_phase": {"cell_A": [[10.452, -0.066, -0.168], [-0.296, 10.326, -0.168], [-0.296, -0.066, 10.33]], "fractional_positions": {"La": "0.9981 0.9999 0.0033; 0.2477 0.5022 0.2506; 0.5104 0.4975 0.5093; 0.4926 0.7381 0.7560", "Hf": "0.0055 0.9938 0.5023; 0.0054 0.2319 0.2613; 0.9902 0.2609 0.7590; 0.9740 0.4941 0.0204; 0.9920 0.4684 0.5010; 0.9970 0.7118 0.2867; 0.9924 0.7587 0.7513; 0.2478 0.9998 0.2537; 0.2443 0.9880 0.7470; 0.2521 0.2380 0.9844; 0.2747 0.2394 0.5004; 0.2439 0.4918 0.7692; 0.2376 0.7404 0.9883; 0.2634 0.7628 0.4890; 0.4993 0.0116 0.9828; 0.5165 0.0063 0.4966; 0.4825 0.2489 0.2425; 0.4905 0.2637 0.7621; 0.5050 0.4963 0.0073; 0.5073 0.7525 0.2550; 0.7242 0.0155 0.2278; 0.7378 0.9812 0.7528; 0.7508 0.2414 0.9820; 0.7652 0.2283 0.4854; 0.7453 0.4877 0.2644; 0.7707 0.5101 0.7406; 0.7518 0.7348 0.9978; 0.7547 0.7626 0.4857", "O": "0.1387 0.1618 0.1265; 0.0998 0.0802 0.3491; 0.1787 0.0916 0.5925; 0.1201 0.1363 0.8432; 0.0527 0.4002 0.1707; 0.1247 0.3358 0.4135; 0.0984 0.3950 0.6604; 0.1198 0.3815 0.9190; 0.0999 0.6466 0.1077; 0.1138 0.6101 0.4156; 0.3066 0.6279 0.6376; 0.1267 0.6346 0.8426; 0.1914 0.9003 0.0942; 0.1522 0.8410 0.3407; 0.1091 0.8454 0.6064; 0.1263 0.8778 0.8537; 0.3798 0.1099 0.1155; 0.3602 0.1296 0.3659; 0.4359 0.1443 0.6059; 0.3625 0.1200 0.8624; 0.3542 0.3644 0.1081; 0.3840 0.3618 0.3705; 0.3519 0.3693 0.6333; 0.3645 0.3684 0.8681; 0.3591 0.6789 0.1382; 0.3860 0.6503 0.3917; 0.3669 0.6064 0.9027; 0.3933 0.8910 0.3593; 0.3625 0.8940 0.6157; 0.3702 0.8742 0.8948; 0.6273 0.1465 0.1068; 0.6046 0.1292 0.3570; 0.6821 0.1038 0.6013; 0.6093 0.1130 0.8476; 0.5719 0.4210 0.1824; 0.6556 0.3704 0.4040; 0.6175 0.3841 0.6846; 0.5934 0.3425 0.9341; 0.6062 0.6577 0.1026; 0.6356 0.6378 0.3553; 0.6813 0.6352 0.6199; 0.6339 0.5900 0.8722; 0.5535 0.9115 0.1434; 0.6529 0.8865 0.3724; 0.6131 0.8733 0.6159; 0.6331 0.8756 0.8947; 0.8702 0.1491 0.1254; 0.8580 0.1005 0.3688; 0.9382 0.1453 0.6020; 0.8564 0.1262 0.8544; 0.8089 0.4001 0.0954; 0.8846 0.3586 0.3567; 0.8523 0.3701 0.6118; 0.8702 0.3736 0.8658; 0.8616 0.6308 0.1501; 0.8694 0.6027 0.3999; 0.9325 0.6033 0.6437; 0.8773 0.6250 0.8916; 0.8215 0.8863 0.1198; 0.9070 0.8479 0.3828; 0.8657 0.8854 0.6216; 0.8661 0.8592 0.8606"}}, "notes_on_the_results": {"doubts": ["In every method the tetragonal cell has distorted with the cell's own period, and only 5 to 24% of the Hf and Zr that could have eight bonds keep them. That can halve its permittivity."]}, "run_times": ["one phase's search with PET-MAD, and its r²SCAN+rVV10 relaxations in our DFT code, 3 runs (94 atoms): 1,418 to 2,703 s each on 4 vCPUs (AMD EPYC).", "one phase's search with PET-MAD, and its r²SCAN+rVV10 relaxations in our DFT code, 3 runs (94 atoms): 2,529 to 3,217 s each on 8 vCPUs (AMD EPYC).", "one phase's r²SCAN+rVV10 relaxations in our DFT code as a clamped film, with starts and steps from PET-MAD, 3 runs (94 atoms): 105 to 867 s each on 8 vCPUs (AMD EPYC, Intel Xeon).", "r²SCAN+rVV10 relaxations and responses to fields and strains, for 2 phases, in our DFT code (94 atoms): 2,260 s on 16 vCPUs (AMD EPYC).", "the phases relaxed again in r²SCAN, in our DFT code, with steps from PET-MAD (94 atoms): 168 s on 8 vCPUs (AMD EPYC).", "r²SCAN relaxations and responses to fields and strains, for 2 phases, in our DFT code (94 atoms): 1,371 s on 16 vCPUs (AMD EPYC).", "the phases relaxed again in PBEsol, in our DFT code, with steps from PET-MAD (94 atoms): 327 s on 8 vCPUs (Intel Xeon).", "PBEsol relaxations and responses to fields and strains, for 2 phases, in our DFT code (94 atoms): 2,202 s on 16 vCPUs (Intel Xeon).", "the phases relaxed again in LDA, in our DFT code, with steps from PET-MAD (94 atoms): 460 s on 8 vCPUs (Intel Xeon).", "LDA relaxations and responses to fields and strains, for 2 phases, in our DFT code (94 atoms): 3,457 s on 16 vCPUs (Intel Xeon).", "HSE06 single points in our DFT code, with a search for lower electronic states (94 atoms): 24 s on one H100."]}